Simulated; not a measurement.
{"formula": "MgSiAsP", "space_group": "Cc", "property": "Seebeck coefficient against doping and temperature", "of": {"carriers": "holes"}, "method": {"name": "Boltzmann equation at a constant relaxation time, on r²SCAN's bands with spin–orbit coupling", "program": "The DFT code and BoltzTraP2 26.3.1"}, "notes": ["BoltzTraP2 interpolated the bands from 468 k-points that symmetry leaves distinct, and misses further points near the edges by about 1 meV.", "Each mass is that of one parabolic band with as many holes and the same conductivity or Seebeck coefficient.", "The values without an axis are for grains of all orientations side by side. In so low a symmetry the axes are the conductivity's principal ones, which are found anew at each doping and temperature.", "While one sign of carrier conducts, the coefficient depends on how the relaxation time changes with energy, and not on its length. The second set of values has scattering in proportion to the density of states, which in doped crystals missed measurements by more, nearly always falling short, and sometimes had the wrong sign.", "Doping only moves the Fermi level in the static crystal's bands, which is crude at 10²¹ per cm³. Phonon drag and polarons are left out, and whether the crystal can be so doped or so heated isn't calculated.", "The remaining notes are on the crystal's structure and ground state.", "The gap in r²SCAN is typically 20 to 30% too narrow, by our tests."], "caution": "Some of these results are doubtful; see the notes after them.", "values": {"net_doping_per_cm3": [1e+18, 1e+19, 1e+20, 1e+21], "seebeck_coefficient_microvolt_per_K": {"300 K": [406, 228, 142, 93], "600 K": [629, 436, 272, 139], "900 K": [730, 532, 342, 169]}, "seebeck_coefficient_with_scattering_by_density_of_states_microvolt_per_K": {"300 K": [312, 129, 11, 11], "600 K": [452, 258, 90, 13], "900 K": [556, 360, 173, 42]}, "seebeck_coefficient_by_axis_microvolt_per_K": {"best conducting": {"300 K": [386, 206, 111, 101], "600 K": [604, 414, 282, 146], "900 K": [741, 544, 353, 173]}, "second": {"300 K": [426, 247, 152, 93], "600 K": [644, 447, 281, 141], "900 K": [737, 540, 348, 171]}, "third": {"300 K": [426, 249, 170, 77], "600 K": [646, 451, 250, 126], "900 K": [707, 510, 320, 161]}}, "conductivity_over_relaxation_time_1e18_per_ohm_m_s": {"300 K": [0.059, 0.56, 4.3, 32], "600 K": [0.039, 0.38, 3.5, 27], "900 K": [0.027, 0.27, 2.6, 22]}, "conductivity_over_relaxation_time_by_axis_1e18_per_ohm_m_s": {"best conducting": {"300 K": [0.089, 0.8, 5.0, 41], "600 K": [0.045, 0.44, 3.9, 34], "900 K": [0.032, 0.32, 3.1, 27]}, "second": {"300 K": [0.046, 0.44, 4.0, 32], "600 K": [0.036, 0.35, 3.3, 27], "900 K": [0.026, 0.26, 2.5, 21]}, "third": {"300 K": [0.044, 0.42, 3.8, 23], "600 K": [0.035, 0.35, 3.2, 20], "900 K": [0.024, 0.24, 2.2, 17]}}, "undoped_seebeck_coefficient_microvolt_per_K": {"900 K": -386}, "undoped_seebeck_coefficient_with_scattering_by_density_of_states_microvolt_per_K": {"900 K": -774}, "undoped_seebeck_coefficient_by_axis_microvolt_per_K": {"best conducting": {"900 K": -316}, "second": {"900 K": -400}, "third": {"900 K": -446}}, "undoped_conductivity_over_relaxation_time_1e18_per_ohm_m_s": {"900 K": 0.00042}, "undoped_conductivity_over_relaxation_time_by_axis_1e18_per_ohm_m_s": {"best conducting": {"900 K": 0.00044}, "second": {"900 K": 0.00042}, "third": {"900 K": 0.00041}}, "undoped_carriers_of_each_sign_per_cm3": {"900 K": 4300000000000000.0}, "fermi_level_below_the_valence_band_top_eV": {"300 K": [-0.05, 0.02, 0.11, 0.24], "600 K": [-0.2, -0.08, 0.05, 0.21], "900 K": [-0.4, -0.22, -0.04, 0.16]}, "conductivity_mass_in_electron_masses": {"300 K": [0.47, 0.51, 0.66, 0.88], "600 K": [0.73, 0.74, 0.81, 1.1], "900 K": [1.0, 1.0, 1.1, 1.3]}, "seebeck_mass_in_electron_masses": {"300 K": [0.51, 0.56, 1.2, 3.3], "600 K": [1.4, 1.5, 1.9, 2.7], "900 K": [2.1, 2.1, 2.2, 2.4]}, "highest_power_factor_over_relaxation_time_1e10_W_per_m_K2_s": {"300 K": 28, "600 K": 52, "900 K": 62}, "doping_at_that_power_factor_per_cm3": {"300 K": 9e+20, "600 K": 9e+20, "900 K": 1e+21}, "seebeck_coefficient_at_that_power_factor_microvolt_per_K": {"300 K": 98, "600 K": 147, "900 K": 172}, "with_a_coefficient_of_at_least_100_microvolt_per_K": {"highest_power_factor_over_relaxation_time_1e10_W_per_m_K2_s": {"300 K": 28}, "doping_at_that_power_factor_per_cm3": {"300 K": 8e+20}, "seebeck_coefficient_at_that_power_factor_microvolt_per_K": {"300 K": 101}}, "gap_of_these_bands_eV": 1.52}, "structure": {"cell": {"a": 8.232, "b": 8.232, "c": 6.594, "beta": 127.78}, "sites": [["Mg", "4a", 0, 0.1317, 0], ["Si", "4a", 0.0118, 0.3802, 0.4996], ["As", "4a", 0.1519, 0.1429, 0.7494], ["P", "4a", 0.1127, 0.3969, 0.2502]], "relaxed_in": "r²SCAN", "starting_structure": "a calculated one from the Open Quantum Materials Database"}, "ground_state": {"method": "r²SCAN", "program": "dft", "energy_above_hull_meV_per_atom": 2, "magnetic_order": "none"}, "notes_on_the_results": {"notes": ["The bands have a gap of 1.52 eV, against a gap of 1.53 eV without spin–orbit coupling.", "Within 0.3 eV of their top, the valence bands have maxima at Γ (one valley), at a point near k = (0.64, 0.61, −0.28) (4 valleys, with one spin, 0.21 eV lower) and at Γ (one valley, 0.27 eV lower). Here k is in the reciprocal axes of the conventional cell. Valleys with a barrier of under 15 meV between them count as one. Where the coupling parts the spins, a valley that is named for a point may lie beside it.", "The undoped values hang on the gap, and the coefficient above all on the assumption that electrons and holes have the same relaxation time. At 900 K they hold only for a perfect crystal, since a real one's defects can outnumber so few carriers. At 900 K the coefficient can be tens of μV/K off, since the sums count no state over 18 kT from the Fermi level. At 300 and 600 K the gap is too wide for the sums to give them.", "The highest power factor is sought among the dopings of 10¹⁷ to 10²¹ per cm³ that give the coefficient the carriers' own sign, and leave the Fermi level within 0.5 eV of the gap. At 300 K its coefficient is under 100 μV/K in size, so the carriers' own conduction of heat would leave a poor thermoelectric."], "on_the_method": {"known_error": "In our only tests with gaps over 1 eV in r²SCAN, on three oxides and TiCoSb, whose gaps reach 2.2 eV, it fell short of all 14 measured coefficients, typically by a third."}}, "run_times": {"this_property": ["r²SCAN+SOC single point with band energies, 3 runs (8 atoms, 60 k-points): from 16 s (bands at 72 k-points) to 39 s (bands at 214 k-points) on 16 vCPUs (AMD EPYC), summing to 93 s.", "BoltzTraP2, band interpolation and Boltzmann transport (8 atoms, 16 bands, 468 irreducible k-points): 12 s on 4 vCPUs (Intel Xeon).", "BoltzTraP2, band interpolation and search for valleys (8 atoms, 16 bands, 468 irreducible k-points): 5 s on 4 vCPUs (Intel Xeon).", "Together these used 26 vCPU-minutes."]}}